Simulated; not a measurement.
{"material": "amorphous Sb₂₄Ge₂₃In₁₅Te₃₈", "nominal_atomic_percent": {"Ge": 23.0, "In": 15.0, "Sb": 24.0, "Te": 38.0}, "how_its_cells_were_made": "A learned potential (a NEP) cooled 6 melts of about 100 atoms (starting temperature 1200 K) at 0.7 K/ps, under 0.3 GPa, and another, PET-MAD, annealed them. VASP, in r²SCAN+rVV10 without spin, then relaxed each glass's atoms and volume at 0 K. The melts were cooled under a load, which was chosen to bring six trial glasses near their measured densities. So fast a quench leaves more disorder than a real glass has, and the composition may really crystallise or unmix.", "cell": "Number 6 of 6. One cell's values scatter about the glass's.", "atoms_in_the_cell": {"Ge": 24, "In": 15, "Sb": 25, "Te": 39}, "structure": {"method": "A learned potential's quench, last relaxed in r²SCAN+rVV10 by our DFT code.", "cubic_cell_side_angstrom": 14.791, "positions_angstrom": {"Ge": [[1.5, 5.04, 11.56], [10.32, 0.78, 3.13], [11.82, 7.18, 7.54], [3.01, 1.68, 3.41], [5.07, 8.22, 2.57], [3.34, 2.89, 7.14], [14.76, 6.8, 4.71], [9.91, 14.34, 9.45], [5.53, 6.69, 0.66], [9.74, 6.95, 9.02], [13.04, 5.56, 6.09], [8.29, 5.09, 2.81], [2.14, 14.25, 2.84], [13.36, 2.18, 10.41], [3.83, 2.39, 1.2], [7.84, 14.13, 7.76], [9.77, 0.87, 13.34], [4.48, 7.12, 13.15], [8.85, 8.93, 2.01], [6.87, 13.78, 11.81], [0.27, 14.28, 1.14], [12.96, 12.91, 4.69], [9.39, 3.06, 1.89], [4.42, 4.74, 1.84]], "In": [[5.61, 0.48, 0.5], [7.45, 4.27, 6.96], [8.31, 9.96, 9.89], [3.54, 11.4, 0.6], [13.62, 10.45, 14.08], [12.3, 12.04, 12.15], [14.78, 3.68, 1.6], [0.19, 9.03, 10.1], [10.37, 4.8, 12.33], [2.78, 10.26, 4.98], [5.58, 2.78, 11.94], [3.17, 12.21, 11.63], [14.19, 13.02, 9.17], [14.32, 1.58, 6.19], [11.29, 12.23, 1.56]], "Sb": [[14.18, 3.94, 7.87], [4.78, 6.95, 4.92], [2.78, 9.0, 8.97], [10.93, 2.43, 7.74], [1.21, 3.42, 4.16], [11.39, 3.84, 4.96], [7.41, 8.73, 5.83], [6.0, 4.43, 3.99], [10.89, 8.21, 3.84], [8.21, 6.7, 0.69], [8.09, 8.46, 12.36], [11.95, 9.61, 6.29], [3.86, 14.01, 6.63], [5.33, 3.23, 8.9], [10.69, 7.61, 11.6], [5.3, 10.55, 6.71], [14.23, 6.31, 12.91], [4.85, 1.6, 5.29], [9.43, 5.97, 5.06], [9.8, 10.37, 14.76], [4.5, 9.63, 11.25], [2.42, 5.86, 3.37], [13.4, 7.48, 2.38], [1.91, 5.17, 7.08], [6.68, 10.38, 2.57]], "Te": [[0.99, 6.16, 0.56], [9.53, 4.33, 9.42], [10.24, 12.88, 4.11], [4.35, 14.75, 12.45], [7.11, 7.28, 8.26], [7.92, 13.9, 14.31], [12.56, 14.16, 7.15], [8.74, 1.42, 6.24], [13.86, 14.41, 11.61], [1.24, 2.6, 10.82], [9.6, 12.32, 11.26], [5.57, 0.41, 8.79], [2.06, 12.13, 8.96], [6.01, 10.44, 14.54], [3.47, 4.58, 13.24], [8.2, 1.18, 10.77], [8.53, 3.26, 14.05], [13.89, 11.17, 2.03], [11.67, 8.27, 14.46], [9.32, 10.53, 7.17], [11.52, 0.16, 0.69], [0.89, 8.89, 12.87], [1.46, 1.81, 14.76], [3.06, 6.06, 9.59], [6.56, 6.2, 11.68], [13.51, 6.65, 9.59], [1.81, 0.86, 7.86], [12.74, 10.62, 9.59], [12.22, 4.88, 1.93], [5.99, 11.71, 9.7], [7.5, 1.3, 2.7], [0.38, 9.02, 6.14], [4.57, 13.29, 2.41], [1.46, 12.49, 13.92], [13.6, 0.64, 3.56], [6.71, 12.81, 5.64], [12.77, 3.37, 12.77], [2.62, 9.28, 2.28], [1.52, 12.84, 4.96]]}}, "density": {"method": "The volume that VASP's r²SCAN+rVV10 gave after the learned potential's quench.", "known_error": "It was about 4% under the measured density in 32 chalcogenide glasses and films.", "g_per_cm3": 5.89}, "thermal_conductivity": {"method": "Calculated by the harmonic theory of Allen and Feldman, in r²SCAN+rVV10 without spin, by our plane-wave PAW DFT code. That relaxed the cell's atoms again at its volume, to 0.003 eV/Å, and found its force constants by perturbation theory, at 300 eV and Γ. They were interpolated to 4×4×4 wavevectors. The long-ranged forces of the Born charges are left out in this cell, where the filled and empty levels at that k-point, which may be a defect's, lie within 0.5 eV, and the levels there are smeared by 0.05 eV. A mode's diffusivity sums its couplings to the others by the heat flux, and we gave that sum's delta function a Gaussian's standard deviation of 0.31 meV, which is four spacings of the lower half of the modes. The modes have Bose–Einstein statistics, and the structure is frozen at every temperature. Anharmonicity, the long free paths of sound waves, any electrons' heat and a film's interfaces are left out.", "known_error": "It usually reads low, and it failed its check on changes. For about 35 chalcogenide glasses and films at room temperature, it gave a median of about 0.75 of the measured value, and 0.6 to 1.15 for eight in ten. Most bulk selenides read about 0.7, as did Ge₂Sb₂Te₅, the best-measured film, while one laboratory's films and two Te-rich glasses mostly read high. It followed the changes among bulk Ge–Ga–Se glasses, but among like tellurides it did worse than assuming none. Other temperatures are unchecked, and many such glasses soften or crystallise below 600 K.", "at_300_k_w_per_m_k": 0.166, "along_x_y_and_z_at_300_k_w_per_m_k": [0.166, 0.17, 0.163], "by_temperature_w_per_m_k": {"100 K": 0.156, "150 K": 0.162, "200 K": 0.164, "250 K": 0.165, "300 K": 0.166, "400 K": 0.167, "500 K": 0.167, "600 K": 0.167}}, "run_times": ["r²SCAN+rVV10 relaxation, perturbation theory and Allen–Feldman sums in our DFT code (103 atoms): 3,001 s on 16 vCPUs (AMD EPYC)."]}